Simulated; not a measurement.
{"title": "H₂O adding across the Si–N back bond (to *NH) of (*N)₂(*NH)SiF, on β-Si₃N₄(0001) with 6.0 F and 6.0 NH per nm²", "sort": "addition across a back bond", "process": "chemical etching, by neutral molecules or atoms in a vacuum, with no ions, light or solvent", "equation": "(*N)₂(*NH)SiF + H₂O(g) → (*N)₂SiF(OH)···*NH₂", "notation": "A star marks an atom that is bound to the rest of the solid, a dot a dangling bond, and (g) one molecule or atom in the gas.", "surface": "β-Si₃N₄(0001) with 6.0 F and 6.0 NH per nm².", "molecules": ["H₂O, water"], "series": [{"series": "A molecule breaks one of a surface atom's bonds (the proton's relay: none; the surface: β-Si₃N₄(0001) with 6.0 F and 6.0 NH per nm²; the site: 1; the bond: to *NH (a back bond); the atom's end groups: F; the atom's bonds to the solid: 3)", "what_changes": "the etchant", "here": "H₂O"}, {"series": "A molecule breaks one of a surface atom's bonds (the etchant: H₂O; the proton's relay: none; the surface: β-Si₃N₄(0001) with 6.0 F and 6.0 NH per nm²; the site: 1; the atom's end groups: F; the atom's bonds to the solid: 3; the kind of bond: one to the solid)", "what_changes": "the bond", "here": "to *NH (a back bond)"}, {"series": "A molecule breaks one of a surface atom's bonds (the etchant: H₂O; the proton's relay: none; the atom's end groups: F; the atom's bonds to the solid: 3; the kind of bond: one to the solid)", "what_changes": "the surface and its site, and where an atom has unlike bonds the one that breaks", "here": "β-Si₃N₄(0001) with 6.0 F and 6.0 NH per nm²; site 1; (*N)₂(*NH)SiF; bond to *NH (a back bond)"}, {"series": "A molecule breaks one of a surface atom's bonds (the etchant: H₂O; the proton's relay: none; the surface: β-Si₃N₄(0001) with 6.0 F and 6.0 NH per nm²; the site: 1; the atom's end groups at first: F; the kind of bond: one to the solid; the earlier steps' gas: HF)", "what_changes": "the number of earlier steps on that atom, and where an atom has unlike bonds the one that breaks", "here": "0, (*N)₂(*NH)SiF, bond to *NH (a back bond)"}, {"series": "A molecule breaks one of a surface atom's bonds (the etchant: H₂O; the proton's relay: none; the surface: β-Si₃N₄(0001) with 6.0 X and 6.0 NH per nm²; the site: 1; the bond: to *NH (a back bond); the atom's end groups: X; the atom's bonds to the solid: 3)", "what_changes": "the halogen X", "here": "F"}], "method": {"slab": "The slab was cut from the bulk crystal, with five atomic planes. Its lowest layers are held at the bulk's places, and their cut bonds are capped with H. Its top was annealed with the learned potential PET-MAD-S 1.6, and r²SCAN+rVV10 then chose among several forms. For this record DFT relaxed all but the 60 held atoms of the slab's 141 (Si₄₅N₆₀H₂₇F₉), in a periodic cell of 13.16 by 13.16 Å at 120° (1.50 nm²) that is 22.5 Å high. The cell's sides and the held atoms' places were set beforehand, with our DFT code, another plane-wave PAW code.", "dft": "Plane-wave PAW DFT in VASP 6.6.1, with a cutoff of 500 eV, the Γ point alone, Gaussian smearing of 0.01 eV and a dipole correction. Each gas is one molecule in a box, at the same cutoff. The PAW datasets are VASP's F_GW_new, H_GW, N_GW_new, O_GW_new and Si, whose projectors are applied in real space on slabs. Structures were converged on r²SCAN+rVV10's own forces, to 0.03 eV/Å unless a doubt says otherwise, by our optimiser, in which a learned potential only chooses the next point. Each energy is then a single point from a fresh start, with its total moment held at a whole number. Where a closed shell on a slab had orbitals that polarise easily, or a narrow gap, a start with opposed moments was tried too, and a triplet if that won, if the gap was narrow or, in r²SCAN+rVV10, if one atom had filled and empty levels close together. A molecule with a small gap was tried at other total moments. Other methods began from r²SCAN+rVV10's moments, and on a slab kept an open shell's total. The lowest state is given, and that search can miss a lower one. The values in HSE06-D3(BJ), rev-vdW-DF2 and RPBE are such single points on r²SCAN+rVV10's structures, and not those methods' own minima or saddles. RPBE has no dispersion term, so can put a state that dispersion binds, as it does a large adsorbed molecule, far too high. Short launches in RPBE start each run, seed its spins, and print the charges of r²SCAN+rVV10's orbitals, which they then hold still. Their energies and forces, of which VASP can warn, aren't used. HSE06's exact exchange is on VASP's coarser grid (PRECFOCK = Fast), which by an estimate puts about 1% of such cases off by 0.02 to 0.05 eV, or over 10% of a small value.", "search": "Paths were searched with the potential PET-MAD (PET-MAD-S 1.6, learned from r²SCAN without spin), with D3(BJ) added. From 1 choice of reacting atoms it relaxed 99 poses with the bonds half made, tried to climb from 5 of them to saddles, and drove the bonds from 10 other starts, and found 6 paths, repeats included. 4 of the lowest paths were then tried in DFT. The record gives one that runs downhill from the gas if there is one, and otherwise the lowest, preferring those without side reactions. Each saddle has a negative curvature in DFT, and was followed down on both sides. A lower path, or another reaction altogether, may exist. Any barrier between the gas and the path's start wasn't searched for in DFT. Beside those counts, a second search from 23 new starts, with another learned potential, offered DFT two further paths. The lowest product was also sought by a second search, from new starts.", "clusters": "A value “on a cluster” is the slab's in HSE06-D3(BJ), plus the named method's less HSE06-D3(BJ)'s on H10FN3OSi2, which is cut from each structure around the reacting atoms, with H on its 7 cut bonds. A gas is its own cluster. Those runs are PySCF's, all-electron and scalar-relativistic (X2C), with density fitting and no counterpoise correction. The functionals are in x2c-TZVPPall with added diffuse functions, and the VV10 and rVV10 terms are evaluated on densities that were converged without them. CCSD(T) is on restricted Hartree–Fock orbitals in x2c-TZVPPall, with a frozen core, and without the empty natural orbitals that MP2 and HSE06 hardly fill. MP2 adds those orbitals and the step to x2c-QZVPPall with diffuse functions, without extrapolating. Whatever the cluster leaves out, such as most of a molecule's binding by dispersion, stays the hybrid's. As a test of the cut, the change from r²SCAN+rVV10 to HSE06-D3(BJ) in the barrier differs by 0.02 eV between cluster and slab, or 1% of that value. In six steps of deposition, ωB97M-V's values on a cluster lay a mean 0.07 eV (6%) from its values on the whole slab in our DFT code, mostly binding more, and 0.19 eV (25%) for one adsorption.", "zero_point_terms": "They are harmonic, from the vibrations of 10 atoms at and around the reacting bonds, with all the others held. DFT's are from central differences of 0.03 Å, which soften the turning of an X–H, so that a free H₂'s or HF's reads up to about 200i cm⁻¹. "}, "known_errors": ["Where 17 saddles from the same search were set against experiments, mostly for small molecules on silicon and metals, r²SCAN+rVV10's energy from the gas was off by 0.38 eV on average (70% of their mean size), and too low in 16. Against seven measured activation energies of eliminations from silanes, halodisilanes and germanes in the gas, r²SCAN+rVV10 with zero-point terms was off by 0.18 eV on average (8%), and missed our mark on the changes between like reactions (0.28 eV off, or about 100% of their mean size). On those molecules ωB97M-V (7%) and CCSD(T) (5%) met our marks. The highest step of one atom's removal didn't predict the measured activation energies of eight whole etches of Si and SiO₂, and missed our mark. Three of those, all by halogens or their atoms, had a stage for which no path to a stable product was found, and the other five were off by 0.8 eV on average (about 80%). These checks, and any counts of repeated searches, are from calculations in our DFT code, another code. The quickest 26 of 28 steps that were searched afresh in both codes had the same sort of outcome, though in one a search found only a part of the path. Their r²SCAN+rVV10 barriers and other energies differed by a mean 0.018 eV (under 2%), and by at most 0.05 eV but for two reaction energies (0.13 and 0.28 eV), whose searches probably found different products. The other 2 weren't compared.", "In a random 44 steps with a whole barrier, a harder search from another seed moved that by a mean 0.04 eV (3%), and lowered no highest saddle by over 0.05 eV, but in two it found only a barrier 0.3 or 0.5 eV (5 or 48%) higher. Of eight with a partial or stray path, it lowered one by 1.05 eV (75% of those barriers' mean). Of 11 with no barrier, it gave a saddle in one. ", "Energies are electronic ones, extrapolated to no smearing, with no zero-point, thermal or entropy terms and no spin–orbit coupling. They hold for this slab and coverage, and the slab's size wasn't varied for this case."], "reacting_bonds": {"mechanism_searched": "The reacting Si atom gains OH, and its N gains H. The learned potential found no product in which those two stay apart, so they may keep a dative bond (···).", "site_and_mechanism": "directly", "bonds_to_form": ["Si85–O142", "N99–H143"], "bonds_to_break": ["O142–H143"], "bonds_free_to_break_or_stay": ["Si85–N99"]}, "outcome": "One saddle was found on the path.", "values": [{"quantity": "barrier", "definition": "The energy of the saddle less that of the path's start.", "eV": {"r²SCAN+rVV10": 1.62, "CCSD(T) on a cluster": 1.83, "HSE06-D3(BJ)": 1.71, "rev-vdW-DF2": 1.57, "RPBE": 1.94, "ωB97M-V on a cluster": 1.77}, "agreement": "The slab's 3 methods with dispersion span 0.14 eV, or 9% of r²SCAN+rVV10's value.", "zero_point_term_to_add_eV": {"r²SCAN+rVV10": -0.05}}, {"quantity": "saddle's energy from the gas", "definition": "The energy of the saddle less that of the reactants apart. It's negative where the saddle lies below the gas's level.", "eV": {"r²SCAN+rVV10": 1.17, "CCSD(T) on a cluster": 1.47, "HSE06-D3(BJ)": 1.32, "rev-vdW-DF2": 1.18, "RPBE": 1.89, "ωB97M-V on a cluster": 1.4}, "agreement": "The slab's 3 methods with dispersion agree on the sign, and span 0.15 eV, or 13% of r²SCAN+rVV10's value. RPBE, without dispersion, has the same sign as r²SCAN+rVV10.", "zero_point_term_to_add_eV": {"r²SCAN+rVV10": 0.02}}, {"quantity": "reverse barrier", "definition": "The energy of the saddle less that of the path's end.", "eV": {"r²SCAN+rVV10": 0.63, "CCSD(T) on a cluster": 0.77, "HSE06-D3(BJ)": 0.65, "rev-vdW-DF2": 0.59, "RPBE": 0.65, "ωB97M-V on a cluster": 0.74}, "agreement": "The slab's 3 methods with dispersion span 0.06 eV, or 10% of r²SCAN+rVV10's value.", "zero_point_term_to_add_eV": {"r²SCAN+rVV10": -0.15}}, {"quantity": "adsorption energy", "definition": "The energy of the path's start less that of the reactants apart. It's negative where the gas binds, before it reacts. Only places near the reacting sites were searched.", "eV": {"r²SCAN+rVV10": -0.45, "CCSD(T) on a cluster": -0.36, "HSE06-D3(BJ)": -0.39, "rev-vdW-DF2": -0.39, "RPBE": -0.05, "ωB97M-V on a cluster": -0.37}, "agreement": "The slab's 3 methods with dispersion agree on the sign, and span 0.06 eV, or 13% of r²SCAN+rVV10's value. RPBE, without dispersion, has the same sign as r²SCAN+rVV10.", "zero_point_term_to_add_eV": {"r²SCAN+rVV10": 0.07}}, {"quantity": "reaction energy", "definition": "The energy of the path's end less that of the reactants apart. It's negative where the step releases energy. The product is the minimum in which this path ends, and may not be the lowest.", "eV": {"r²SCAN+rVV10": 0.54, "CCSD(T) on a cluster": 0.7, "HSE06-D3(BJ)": 0.68, "rev-vdW-DF2": 0.59, "RPBE": 1.23, "ωB97M-V on a cluster": 0.66}, "agreement": "The slab's 3 methods with dispersion agree on the sign, and span 0.14 eV, or 26% of r²SCAN+rVV10's value. RPBE, without dispersion, has the same sign as r²SCAN+rVV10.", "zero_point_term_to_add_eV": {"r²SCAN+rVV10": 0.17}}], "rate_constants": {"about": "log₁₀ of rates in s⁻¹ over one saddle at one site, by harmonic transition-state theory. Each takes its method's energies, and r²SCAN+rVV10's quantum vibrations of the atoms that the zero-point terms cover, with those under 50 cm⁻¹ raised to that. The spread is that of the methods with dispersion. It isn't the whole error, since tunnelling, other paths, anharmonic motion and the other atoms' entropy are left out. None is given where a barrier is too low for the theory, or from a molecule that the method binds by under 3kT. They haven't been checked against measurements, and aren't rates of growth or etching.", "tables": [{"of": "From the gas over the saddle. It's for a free site and an ideal gas at 1 Torr, and holds while adsorbed molecules mostly desorb again. None is given where they would mostly fill the site.", "rates": [{"celsius": 25, "log10_per_second": {"r²SCAN+rVV10": -17.8, "CCSD(T) on a cluster": -22.9, "HSE06-D3(BJ)": -20.4, "rev-vdW-DF2": -17.9, "RPBE": -29.9, "ωB97M-V on a cluster": -21.6}, "spread_in_decades": 5.1}, {"celsius": 250, "log10_per_second": {"r²SCAN+rVV10": -9.4, "CCSD(T) on a cluster": -12.4, "HSE06-D3(BJ)": -10.9, "rev-vdW-DF2": -9.5, "RPBE": -16.3, "ωB97M-V on a cluster": -11.6}, "spread_in_decades": 3.0}, {"celsius": 600, "log10_per_second": {"r²SCAN+rVV10": -4.9, "CCSD(T) on a cluster": -6.6, "HSE06-D3(BJ)": -5.8, "rev-vdW-DF2": -4.9, "RPBE": -9.0, "ωB97M-V on a cluster": -6.2}, "spread_in_decades": 1.7}]}, {"of": "From the path's start over the saddle. The molecule can desorb instead, so this doesn't rank gases by how readily they react.", "rates": [{"celsius": 25, "log10_per_second": {"r²SCAN+rVV10": -15.1, "CCSD(T) on a cluster": -18.7, "HSE06-D3(BJ)": -16.6, "rev-vdW-DF2": -14.2, "RPBE": null, "ωB97M-V on a cluster": -17.6}, "spread_in_decades": 4.5}, {"celsius": 250, "log10_per_second": {"r²SCAN+rVV10": -4.0, "CCSD(T) on a cluster": -6.1, "HSE06-D3(BJ)": -4.9, "rev-vdW-DF2": -3.5, "RPBE": null, "ωB97M-V on a cluster": -5.4}, "spread_in_decades": 2.6}, {"celsius": 600, "log10_per_second": {"r²SCAN+rVV10": 1.9, "CCSD(T) on a cluster": 0.6, "HSE06-D3(BJ)": 1.3, "rev-vdW-DF2": 2.2, "RPBE": null, "ωB97M-V on a cluster": 1.0}, "spread_in_decades": 1.6}]}, {"of": "Backwards from the path's end over the saddle.", "rates": [{"celsius": 25, "log10_per_second": {"r²SCAN+rVV10": 4.8, "CCSD(T) on a cluster": 2.4, "HSE06-D3(BJ)": 4.4, "rev-vdW-DF2": 5.4, "RPBE": 4.3, "ωB97M-V on a cluster": 2.9}, "spread_in_decades": 3.0}, {"celsius": 250, "log10_per_second": {"r²SCAN+rVV10": 8.4, "CCSD(T) on a cluster": 7.0, "HSE06-D3(BJ)": 8.2, "rev-vdW-DF2": 8.7, "RPBE": 8.1, "ωB97M-V on a cluster": 7.3}, "spread_in_decades": 1.7}, {"celsius": 600, "log10_per_second": {"r²SCAN+rVV10": 10.4, "CCSD(T) on a cluster": 9.5, "HSE06-D3(BJ)": 10.2, "rev-vdW-DF2": 10.6, "RPBE": 10.2, "ωB97M-V on a cluster": 9.7}, "spread_in_decades": 1.1}]}]}, "notes": ["A separate search over sites and conformers found no product of this equation alone that lies more than 0.05 eV below this path's."], "states": {"about": "All of these are r²SCAN+rVV10's, unless a key names another method. An atom's number is its place in the cell, and a bonded neighbour is any atom within about 1.3 times the sum of the covalent radii, which at a saddle can be a mere contact. Energies count from the surface before the step, with any arriving gas far away. An imaginary wavenumber is from DFT's curvature along a direction that the optimiser's model gave, so its size is roughly a lower limit. Stiff vibrations are the harmonic ones above 1300 cm⁻¹, of the atoms around the reacting bonds alone. A slab's gap and edges are those of the whole thin slab at its k-points, surface states and underside included, so they aren't the material's own. Where a molecule has no bound empty level, its LUMO is a state of its box. The dipole is the whole cell's, and is positive where its positive end is on top. Bader's charges are from VASP's smooth valence density, in basins that critic2 found, and in tests lay up to 0.23 e from those of our DFT code (about 6% of Si's, and 10% of H's). ", "in_order": [{"state": "the surface before the step", "is": "a minimum", "lengths_Å": {"Si85–N99": 1.69}, "stiff_vibrations_per_cm": [3535], "bonded_neighbours_Å": {"Si85": "F133 1.60, N99 1.69, N94 1.71, N79 1.72", "N99": "H132 1.01, Si85 1.69, Si72 1.71"}, "bader_charges_e": {"Si85": 3.15, "N99": -2.01}, "gap_eV": {"r²SCAN+rVV10": 4.59, "HSE06-D3(BJ)": 5.01}, "band_edges_from_the_vacuum_eV": {"r²SCAN+rVV10": {"highest_filled": -6.26, "lowest_empty": -1.67}, "HSE06-D3(BJ)": {"highest_filled": -6.91, "lowest_empty": -1.9}}, "dipole_e_Å": -0.94, "angles_deg": {"Si85–N99–Si72": 128}}, {"state": "the arriving gas", "is": "a molecule of H₂O", "lengths_Å": {"O142–H143": 0.96}, "stiff_vibrations_per_cm": [1629, 3778, 3882], "bonded_neighbours_Å": {"O142": "H143 0.96, H144 0.96", "H143": "O142 0.96"}, "bader_charges_e": {"O142": -1.25, "H143": 0.62}, "homo_lumo_gap_eV": {"r²SCAN+rVV10": 7.19, "HSE06-D3(BJ)": 7.95}}, {"state": "the path's start", "is": "a minimum", "energy_eV": -0.45, "lengths_Å": {"Si85–O142": 4.24, "N99–H143": 3.28, "O142–H143": 0.96, "Si85–N99": 1.69}, "stiff_vibrations_per_cm": [1607, 3350, 3751, 3854], "bonded_neighbours_Å": {"Si85": "F133 1.60, N99 1.69, N94 1.72, N79 1.72", "N99": "H132 1.02, Si85 1.69, Si72 1.71", "O142": "H144 0.96, H143 0.96", "H143": "O142 0.96"}, "bader_charges_e": {"Si85": 3.15, "N99": -2.04, "O142": -1.27, "H143": 0.66, "sum over the atoms from the gas": 0.03}, "gap_eV": {"r²SCAN+rVV10": 4.6, "HSE06-D3(BJ)": 5.02}, "dipole_e_Å": -0.64}, {"state": "the saddle", "is": "a saddle", "energy_eV": 1.17, "lengths_Å": {"Si85–O142": 1.83, "N99–H143": 1.31, "O142–H143": 1.17, "Si85–N99": 1.89}, "angles_deg": {"H143–O142–Si85": 81, "N99–Si85–O142": 74, "O142–H143–N99": 128, "Si85–N99–H143": 75}, "imaginary_wavenumber_per_cm": 1074, "stiff_vibrations_per_cm": [1441, 1937, 3473, 3680], "bonded_neighbours_Å": {"Si85": "F133 1.66, N94 1.76, N79 1.76, N99 1.89, O142 1.83", "N99": "H132 1.02, H143 1.31, Si72 1.72, Si85 1.89", "O142": "H144 0.97, H143 1.17, Si85 1.83", "H143": "O142 1.17, N99 1.31"}, "bader_charges_e": {"Si85": 3.16, "N99": -1.87, "O142": -1.39, "H143": 0.59, "sum over the atoms from the gas": -0.12}, "gap_eV": {"r²SCAN+rVV10": 4.61, "HSE06-D3(BJ)": 5.02}, "dipole_e_Å": -0.96}, {"state": "the path's end", "is": "a minimum", "energy_eV": 0.54, "lengths_Å": {"Si85–O142": 1.69, "N99–H143": 1.03, "O142–H143": 1.9, "Si85–N99": 1.97}, "stiff_vibrations_per_cm": [1595, 3350, 3420, 3828], "bonded_neighbours_Å": {"Si85": "F133 1.68, O142 1.69, N94 1.76, N79 1.81, N99 1.97", "N99": "H132 1.02, H143 1.03, Si72 1.76, Si85 1.97", "O142": "H144 0.96, Si85 1.69", "H143": "N99 1.03"}, "bader_charges_e": {"Si85": 3.16, "N99": -1.75, "O142": -1.41, "H143": 0.52, "sum over the atoms from the gas": -0.27}, "gap_eV": {"r²SCAN+rVV10": 4.6, "HSE06-D3(BJ)": 5.01}, "dipole_e_Å": -0.89}]}, "structures": {"about": "Positions in Å of the reacting groups and the atoms that hold them, with the vacuum along +z. The minima and saddles are r²SCAN+rVV10's. The slab is periodic in its plane, so two bonded atoms may be printed a cell apart.", "the path's start": "Si72 -1.16 2.41 11.57; N79 1.98 1.40 11.54; Si85 1.53 2.23 12.98; N94 2.19 3.80 13.14; N99 -0.15 2.38 12.95; H132 -0.62 2.78 13.77; F133 2.04 1.41 14.25; O142 -1.88 3.60 15.09; H143 -2.09 2.79 15.57; H144 -1.36 4.14 15.70", "the saddle": "Si72 -1.19 2.44 11.53; N79 1.91 1.35 11.59; Si85 1.63 2.06 13.18; N94 2.20 3.72 13.20; N99 -0.19 2.51 12.92; H132 -0.54 3.21 13.57; F133 2.91 1.39 14.01; O142 0.67 1.02 14.35; H143 -0.21 1.46 13.72; H144 0.93 0.09 14.34", "the path's end": "Si72 -1.22 2.44 11.49; N79 1.90 1.36 11.62; Si85 1.68 2.05 13.28; N94 2.23 3.72 13.19; N99 -0.23 2.44 12.94; H132 -0.47 3.24 13.53; F133 3.05 1.27 13.88; O142 0.93 1.57 14.72; H143 -0.56 1.68 13.54; H144 1.55 1.20 15.34"}, "notes_on_the_results": {"doubts": ["The crystal's own narrow channels run straight through the slab, to its held back. Its lowest empty level lies at its back."]}, "run_times": ["search for the lowest product with the learned potential PET-MAD and D3(BJ), 2 runs (144 atoms): 435 to 480 s each on 16 vCPUs (AMD EPYC).", "search for the step's paths with the learned potential PET-MAD and D3(BJ) (144 atoms): 6,009 s on 16 vCPUs (AMD EPYC).", "starts for a second search with the learned potential PET-MAD and D3(BJ) (144 atoms): 601 s on 8 vCPUs (AMD EPYC).", "searches for saddles and their ends with a learned potential, and not DFT (144 atoms): 113 s on one shared H100.", "single points on a second search's paths with the learned potential PET-MAD and D3(BJ) (144 atoms): 123 s on 4 vCPUs (AMD EPYC).", "first guesses at the step's saddles with the learned potential PET-MAD and D3(BJ) (144 atoms): 411 s on 16 vCPUs (AMD EPYC).", "relaxations with a learned potential, and not DFT (144 atoms): 45 s on one shared H100.", "checks of the proposed structures with the learned potential PET-MAD and D3(BJ) (144 atoms): 19 s on 8 vCPUs (AMD EPYC).", "single points of a molecule or a capped cluster in HSE06-D3(BJ), ωB97M-V, r²SCAN+rVV10, in a triple-zeta basis, in PySCF, 5 runs (3 to 17 atoms): 12 to 115 s each on 8 vCPUs (AMD EPYC, Intel Xeon).", "CCSD(T) of a molecule or a capped cluster in a triple-zeta basis, with MP2 in a quadruple-zeta one, in PySCF, 2 runs (3 to 14 atoms): 6 to 121 s each on 8 vCPUs (AMD EPYC).", "CCSD(T) of a molecule or a capped cluster in a triple-zeta basis, with MP2 in a quadruple-zeta one, in PySCF, 3 runs (17 atoms): 237 to 412 s each on 16 vCPUs (AMD EPYC, Intel Xeon)."]}